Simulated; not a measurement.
{"formula": "La8CoIrAu2", "space_group": "P2/m", "property": "orbital make-up of the electronic states", "method": {"name": "r²SCAN, with Löwdin's projections of the states", "program": "our DFT code", "known_error": "In our tests on 61 crystals, our DFT code and VASP agreed within 0.05 eV on a centre and 1 point on a share nine times in ten, but another choice of orbitals often changes a share by 10 to 60% of itself, and typically moves a centre by 0.1 eV, or by 0.3 for an early metal's d and 0.7 for a metal's p."}, "notes": ["Our DFT code projects the states on free atoms' orbitals, made orthogonal by Löwdin's method, and our own script averages over energy, so counts and shares are approximate.", "A shell's centre is the mean energy of the middle 80% of its filled states, over all its element's atoms, and its marks are the means around their 10% and 90% points. Its count includes its share of the bonds, so a formally empty shell has one too.", "Energies are from the Fermi level, and states are counted down to −12 eV, or −17 for La 5d. A shell may have gaps between its marks, so its centre is a mean and needn't be a level. Weight in a distant band can pull a mark far out, and the centre too.", "Densities of states are of both spins, and are converged to about 5%, except beside narrow peaks and in dips. Those at the Fermi level are averaged over about 0.1 eV, so beside a steep edge they take in its tail.", "The rest of the states lies in shells that aren't named, such as most elements' outer s, or in no orbital, as between the atoms. Most metals' empty p shells aren't projected on, so their neighbours' counts and shares take in part of that weight.", "The d shell of La is wide enough to take in part of the neighbours' states, so its weight in the filled states and at the Fermi level can be too high.", "The f shell of La is empty in the free atom, so its count is mixed in from other states, and its weight in the filled states and at the Fermi level depends much on the projection.", "These states are calculated without spin–orbit coupling, which would split Au 5d and Ir 5d.", "The remaining notes are on the crystal's structure and ground state.", "r²SCAN puts the magnetic metals Cr, Fe and Co too low in energy beside many of their compounds, so one that has been made can seem unstable, most of all where that element is among its competing phases."], "caution": "The crystal's structure or ground state is in some doubt; see the notes after the results.", "structure": {"cell": {"a": 5.686, "b": 9.525, "c": 7.821, "beta": 116}, "sites": [["La", "2m", 0.2046, 0, 0.7775], ["La", "2n", 0.233, 0.5, 0.763], ["La", "4o", 0.2875, 0.2482, 0.2276], ["Co", "1a", 0, 0, 0], ["Ir", "1b", 0, 0.5, 0], ["Au", "2k", 0, 0.249, 0.5]], "relaxed_in": "r²SCAN", "starting_structure": "a calculated one from the Alexandria database"}, "values": {"filled_shells": {"La 5d": {"electrons_per_atom": 2.2, "centre_eV": -1.51, "lower_mark_eV": -4.2, "upper_mark_eV": -0.2}, "La 4f": {"electrons_per_atom": 0.2, "centre_eV": -1.67, "lower_mark_eV": -4.3, "upper_mark_eV": -0.1}, "Co 3d": {"electrons_per_atom": 7.9, "centre_eV": -1.8, "lower_mark_eV": -2.2, "upper_mark_eV": -1.2}, "Ir 5d": {"electrons_per_atom": 7.9, "centre_eV": -2.96, "lower_mark_eV": -3.3, "upper_mark_eV": -2.4}, "Au 5d": {"electrons_per_atom": 9.5, "centre_eV": -5.13, "lower_mark_eV": -5.3, "upper_mark_eV": -5.0}}, "states_at_the_fermi_level_per_eV_per_atom": 1.12, "mean_states_per_eV_per_atom_in_ranges_from_the_fermi_level": {"−1.5 to 0 eV": 0.91, "−0.3 to 0 eV": 1.14, "0 to 0.3 eV": 1.02, "0 to 1.5 eV": 1.27}, "shares_at_the_fermi_level_percent": {"La 5d": 73, "La 4f": 7, "Co 3d": 2, "Ir 5d": 1, "Au 5d": 1, "the rest": 16}, "states_at_the_fermi_level_per_eV_per_atom_of_its_element": {"La 5d": 1.22, "La 4f": 0.12, "Co 3d": 0.3, "Ir 5d": 0.14, "Au 5d": 0.069}}, "ground_state": {"method": "r²SCAN", "program": "our DFT code", "energy_above_hull_meV_per_atom": 91, "magnetic_order": "none"}, "notes_on_the_results": {"notes": ["Within 1.5 eV of the Fermi level the density of states, per eV and atom and averaged over about 0.1 eV, is highest (1.93) at the upper end of that range. Within 1.5 eV of the Fermi level it is lowest (0.66) at −1.15 eV.", "The remaining notes are on the crystal's structure and ground state.", "The crystal's relaxation moved far from the starting structure."]}, "run_times": {"this_property": ["Our DFT code, r²SCAN single point with density of states (12 atoms, 140 k-points, 840-point k-mesh for the density of states): 3.3 min on 16 vCPUs (Intel Xeon)."]}}